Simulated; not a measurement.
{"formula": "La2Pt2GeAs", "space_group": "P-6m2", "property": "Bader charges", "method": {"name": "r²SCAN, with Bader's analysis of the density", "program": "our DFT code", "known_error": "In our tests on over 100 crystals, our DFT code's and VASP's mean charges of an element differed by 0.01 e in the median, and by about 0.3 e at most, in perchlorates, where our DFT code's match a calculation with all the electrons."}, "notes": ["Sites are numbered by element in the order of the structure's list, and are given only where an element's atoms differ by 0.05 e or more.", "A Bader charge is not an oxidation state: in a salt it's usually smaller, and in an alloy it also counts how the atoms share the space.", "Our own script averages the atoms' charges, and gives any maximum of the density on a bond between two like atoms of a non-metal or metalloid to those atoms.", "Electrons between the atoms, as in an electride, count as an atom's unless the density has a maximum there.", "The values leave out spin–orbit coupling."], "values": {"mean_charges_e": {"La": 1.69, "Pt": -1.17, "Ge": -0.39, "As": -0.65}, "charges_of_unlike_sites_e": {"Pt1": -1.04, "Pt2": -1.3}, "mean_basin_volumes_Å3": {"La": 21.2, "Pt": 25.6, "Ge": 21.0, "As": 22.1}}, "structure": {"cell": {"a": 4.35, "c": 8.347}, "sites": [["La", "2g", 0, 0, 0.249], ["Pt", "1c", "1/3", "2/3", 0], ["Pt", "1f", "2/3", "1/3", 0.5], ["Ge", "1d", "1/3", "2/3", 0.5], ["As", "1e", "2/3", "1/3", 0]], "relaxed_in": "r²SCAN", "starting_structure": "a calculated one from the Open Quantum Materials Database"}, "ground_state": {"method": "r²SCAN", "program": "our DFT code", "energy_above_hull_meV_per_atom": 15, "magnetic_order": "none"}, "run_times": {"this_property": ["Our DFT code, r²SCAN single point with Bader charges (6 atoms, 864 k-points): 23 s on 4 vCPUs (AMD EPYC)."]}}